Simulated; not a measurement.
{"formula": "NiFeV4O12", "space_group": "C2", "property": "electronic permittivity and Born charges", "method": {"name": "HSE06 perturbation theory, with the ions held, on the structure from r²SCAN+U (U = 2.4 eV on Ni, 2.5 eV on Fe and 1 eV on V), in its magnetic order", "program": "dft", "known_error": "In our tests of HSE06 on 15 magnetic insulators, beside four in which it gave no value or didn't finish, the electronic permittivity was typically 6% from the measured one, and no crystal's mean error was much over 10%, except in two compounds of Eu, whose values were 20 and 51% too high."}, "notes": ["The indices and the reflectance, at normal incidence, hold well below the gap and above the vibrations, and the polarisability is by Clausius and Mossotti's relation. A single permittivity is a mean over directions, and the single index and the reflectance follow from the mean electronic permittivity. The principal indices are listed lowest first, and the birefringence is their spread.", "Tensors have x along a and y in the plane of a and b, and a Born tensor is that of the atom at its site's listed position, with a row for each direction of the field. An element's sites are numbered in the structure's order.", "The structure's stability wasn't tested in HSE06.", "The remaining notes are on the crystal's structure and ground state.", "In our tests on oxides, the gap in r²SCAN with a U missed measured ones by 0.5 eV on average, and was about as often too wide as too narrow.", "r²SCAN+U can choose the wrong magnetic order, or give one to a crystal that really has none."], "caution": "Some of these results are doubtful; see the notes after them.", "structure": {"cell": {"a": 9.927, "b": 8.966, "c": 5.78, "beta": 110.76}, "sites": [["Ni", "2a", 0, -0.0004, 0], ["Fe", "2b", 0, 0.1682, 0.5], ["V", "4c", 0.2022, 0.6761, 0.9904], ["V", "4c", 0.2038, 0.4942, 0.4945], ["O", "4c", 0.1143, 0.0039, 0.3844], ["O", "4c", 0.1168, 0.1648, 0.9008], ["O", "4c", 0.1368, 0.5935, 0.6939], ["O", "4c", 0.141, 0.5755, 0.1974], ["O", "4c", 0.1458, 0.8497, 0.9731], ["O", "4c", 0.1467, 0.3208, 0.4738]], "relaxed_in": "r²SCAN+U (U = 2.4 eV on Ni, 2.5 eV on Fe and 1 eV on V)", "starting_structure": "a calculated one from the Materials Project"}, "values": {"electronic_permittivity": 4.2, "refractive_index": 2.05, "principal_refractive_indices": [2.028, 2.035, 2.084], "birefringence": 0.056, "reflectance_below_the_gap": 0.118, "electronic_polarisability_Å3_per_formula_unit": 29.6, "electronic_permittivity_tensor": [[4.18, 0, -0.1], [0, 4.14, 0], [-0.1, 0, 4.28]], "born_charges_e": [{"site": "Ni", "mean": 2.64, "tensor": [[2.95, 0, 0.41], [0, 2.7, 0], [0.28, 0, 2.26]]}, {"site": "Fe", "mean": 2.7, "tensor": [[3.12, 0, 0.15], [0, 2.77, 0], [0.27, 0, 2.19]]}, {"site": "V1", "mean": 4.62, "tensor": [[4.03, -0.65, -0.73], [-0.09, 4.23, 0.14], [-0.64, -0.38, 5.62]]}, {"site": "V2", "mean": 4.61, "tensor": [[4.03, 0.75, -0.72], [0.15, 4.17, -0.19], [-0.6, 0.36, 5.63]]}, {"site": "O1", "mean": -1.85, "tensor": [[-2.96, 0.43, -0.84], [0.57, -1.07, -0.22], [-0.75, 0.05, -1.54]]}, {"site": "O2", "mean": -1.75, "tensor": [[-2.83, -0.49, -0.76], [-0.46, -1.02, 0.23], [-0.62, -0.04, -1.41]]}, {"site": "O3", "mean": -2.41, "tensor": [[-1.33, 0.8, 1.24], [0.65, -1.52, -1.6], [1.25, -2.25, -4.39]]}, {"site": "O4", "mean": -2.46, "tensor": [[-1.34, -0.88, 1.4], [-0.63, -1.54, 1.65], [1.24, 2.24, -4.49]]}, {"site": "O5", "mean": -1.72, "tensor": [[-1.29, 1.37, 0.04], [0.9, -3.05, -0.01], [-0.07, 0.42, -0.82]]}, {"site": "O6", "mean": -1.7, "tensor": [[-1.35, -1.34, 0.09], [-0.85, -2.93, 0.04], [-0.09, -0.38, -0.82]]}]}, "ground_state": {"method": "r²SCAN+U", "program": "dft", "energy_above_hull_meV_per_atom": 16, "magnetic_order": "ferromagnetic", "kind_of_order_is_decided_in_this_method": false}, "notes_on_the_results": {"notes": ["Where the gap without exact exchange is narrow or closed, as it is here, HSE06's electronic permittivity can be far off.", "The remaining notes are on the crystal's structure and ground state.", "The magnetic order is undecided, since the lowest states are too close to rank with confidence.", "The gap depends on the order: in r²SCAN+U and on the same k-points, another state, with opposed spins and no net moment, has a gap that is 0.06 eV wider."]}, "run_times": {"this_property": ["HSE06 single point (18 atoms, 36 k-points, spin-polarised): 8.6 min on 16 vCPUs (Intel Xeon).", "HSE06 DFPT permittivity and Born charges with their ground state (18 atoms, 36 k-points, further k-points of its own for the field's response, spin-polarised): 5.2 min on 32 vCPUs (AMD EPYC).", "Together these used 5.1 vCPU-hours."]}}